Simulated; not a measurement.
{"formula": "MnI2·2H2O", "space_group": "C2/m", "property": "magnetic ground state among collinear orders", "method": {"name": "r²SCAN+U+rVV10 (U = 1.7 eV on Mn)", "program": "dft", "known_error": "On oxides and halides with a U in our tests, it told rightly whether a magnet has a net moment or is an antiferromagnet in 158 of 184, missed measured ordered moments by 0.3 μB on average, and gave an order to 10 of 11 that really have none. Its competing phases and elements may have used any of our builds. Put on one zero, their energies agreed within 0.13 meV per atom in nine of ten, but about one magnetic run in fifty ended in another state."}, "notes": ["The moments are spins alone, and a site's is that within a sphere whose radius is about 0.4 of its atom's shortest bond.", "The values with spin–orbit coupling rest on a further run, with no atom moved and the spins started along c. All the others leave it out.", "In our tests on oxides of divalent Mn or Ni, the gap in r²SCAN with a U was mostly too narrow, by up to 1.8 eV."], "caution": "Some of these results are doubtful; see the notes after them.", "structure": {"cell": {"a": 8.277, "b": 9.187, "c": 4.163, "beta": 98.49}, "sites": [["Mn", "2a", 0, 0, 0], ["O", "4g", 0, 0.2302, 0], ["H", "8j", 0.0741, 0.293, 0.1414], ["I", "4i", 0.2522, 0, 0.5614]], "relaxed_in": "r²SCAN+U+rVV10 (U = 1.7 eV on Mn)", "starting_structure": "a calculated one, made by putting other elements into a structure from the Materials Project or the Crystallography Open Database and relaxing it with the learned potential PET-OMat"}, "values": {"magnetic_order": "antiferromagnetic", "kind_of_order_is_decided_in_this_method": true, "net_moment_μB_per_formula_unit": 0.0, "site_moments_μB": {"Mn": [4.17, -4.17]}, "with_spin_orbit": {"sizes_of_spin_moments_μB": {"Mn": 4.17}}, "without_it_on_the_same_k_points": {"sizes_of_spin_moments_μB": {"Mn": 4.17}}, "list_of_orders": [{"order": "the ground state's order (spins opposed in all of the Mn–Mn pairs at 4.16 Å and none at 6.18 Å)", "energy_meV_per_magnetic_atom": -2.9}, {"order": "spins opposed in all of the Mn–Mn pairs at 4.16 Å and half at 6.18 Å", "energy_meV_per_magnetic_atom": -2.1}, {"order": "spins opposed in all of the Mn–Mn pairs at 4.16 Å and all at 6.18 Å", "energy_meV_per_magnetic_atom": -1.8}, {"order": "spins opposed in none of the Mn–Mn pairs at 4.16 Å and all at 6.18 Å", "energy_meV_per_magnetic_atom": -1.7}, {"order": "parallel spins", "energy_meV_per_magnetic_atom": 0}]}, "ground_state": {"method": "r²SCAN+U+rVV10", "program": "dft", "energy_above_hull_meV_per_atom": 0}, "notes_on_the_results": {"notes": ["By their coarse meshes of k-points, the list's energies can be several meV off.", "Spins are opposed in all of the Mn–Mn pairs at 4.16 Å. The spins form alternating (001) layers, 4.1 Å apart.", "This is the lowest state found from six collinear starts. The list's distances and energies, per Mn, are from rougher runs with fewer k-points, on the structure relaxed from parallel spins. With the two compared states relaxed and with the full k-points, this state lies 2.6 meV per Mn below parallel spins. The list leaves out further states, from −1.7 up."]}}